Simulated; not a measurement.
{"formula": "Hf3Te2", "space_group": "I4/mmm", "property": "shifts of the vibrations at Γ with pressure", "method": {"name": "harmonic modes at Γ, from force constants by displacements in r²SCAN+rVV10, in cells with 2% less and more volume, with the shape and atoms relaxed", "program": "The DFT code, with our own scripts for the modes and their slopes", "known_error": "In our only test on a metal, Sb, the slope was nearly twice the measured one, while in 14 insulators without moments, half of 62 measured slopes, all under 10 cm⁻¹ per GPa, were met within 0.4."}, "notes": ["A Grüneisen parameter is −d ln ν/d ln V, and a slope is that times the frequency over the bulk modulus, both at zero pressure and 0 K.", "In our tests, two codes' Grüneisen parameters differed by up to 0.15 for lines above 170 cm⁻¹, and mostly by up to 0.4 for those from 90 to 150, and none under 90 was compared. For a line near 90 cm⁻¹ that pressure softens fast, they were −5.9 and −4.4.", "The k-points can move a metal's low modes far: in our tests a denser mesh raised one by half in one metal, and made a large imaginary one real in another.", "The values leave out spin–orbit coupling."], "caution": "Some of these results are doubtful; see the notes after them.", "values": {"highest_mode_slope_cm-1_per_GPa": 1.7, "highest_mode_gruneisen_parameter": 0.42, "least_gruneisen_parameter_of_modes_from_50_cm-1": -0.1, "modes": [{"frequency_cm-1": 60, "symmetry": "Eg", "allowed_in": "Raman", "gruneisen_parameter": 1.4, "slope_cm-1_per_GPa": 2.0, "kinetic_energy_and_motion": "Te 54%, Hf 46%"}, {"frequency_cm-1": 93, "symmetry": "A1g", "allowed_in": "Raman", "gruneisen_parameter": 0.6, "slope_cm-1_per_GPa": 1.2, "kinetic_energy_and_motion": "Hf 65%, Te 35%"}, {"frequency_cm-1": 99, "symmetry": "Eu", "allowed_in": "infrared", "gruneisen_parameter": 0.6, "slope_cm-1_per_GPa": 1.4, "kinetic_energy_and_motion": "Hf 73%, Te 27%"}, {"frequency_cm-1": 138, "symmetry": "A2u", "allowed_in": "infrared", "gruneisen_parameter": -0.1, "slope_cm-1_per_GPa": -0.2, "kinetic_energy_and_motion": "Hf 64%, Te 36%"}, {"frequency_cm-1": 156, "symmetry": "A1g", "allowed_in": "Raman", "gruneisen_parameter": 0.8, "slope_cm-1_per_GPa": 2.8, "kinetic_energy_and_motion": "Te 65%, Hf 35%; stretches Hf–Te"}, {"frequency_cm-1": 161, "symmetry": "Eg", "allowed_in": "Raman", "gruneisen_parameter": 0.8, "slope_cm-1_per_GPa": 3.0, "kinetic_energy_and_motion": "Hf 54%, Te 46%; stretches Hf–Te"}, {"frequency_cm-1": 164, "symmetry": "Eu", "allowed_in": "infrared", "gruneisen_parameter": 0.7, "slope_cm-1_per_GPa": 2.8, "kinetic_energy_and_motion": "Hf 59%, Te 41%; stretches Hf–Te"}, {"frequency_cm-1": 174, "symmetry": "A2u", "allowed_in": "infrared", "gruneisen_parameter": 0.42, "slope_cm-1_per_GPa": 1.7, "kinetic_energy_and_motion": "Hf 68%, Te 32%; stretches Hf–Te"}], "bulk_modulus_GPa": 43, "percent_change_of_axes_for_1_percent_of_volume": {"a": 0.13, "c": 0.74}}, "structure": {"cell": {"a": 3.683, "c": 18.253}, "sites": [["Hf", "2a", 0, 0, 0], ["Hf", "4e", 0, 0, 0.4064], ["Te", "4e", 0, 0, 0.1657]], "relaxed_in": "r²SCAN+rVV10", "starting_structure": "a calculated one from the Materials Project"}, "ground_state": {"method": "r²SCAN+rVV10", "program": "dft", "energy_above_hull_meV_per_atom": 0, "magnetic_order": "none"}, "notes_on_the_results": {"notes": ["If it's really a metal, free electrons largely hide the infrared lines.", "A separate calculation of its harmonic spectrum, by frozen waves, found no imaginary mode at its own wavevectors."]}, "run_times": {"this_property": ["r²SCAN+rVV10 relaxation in a fixed cell, 5 runs (5 atoms, 800 k-points): from 8 s (1 step) to 68 s (4 steps) on 16 vCPUs (AMD EPYC), summing to 2.2 min.", "r²SCAN+rVV10 finite-difference Γ-point phonons with their ground state, 3 runs (5 atoms, 800 k-points): 2.1 to 2.7 min each on 16 vCPUs (AMD EPYC), summing to 7.1 min.", "Together these used 2.5 vCPU-hours."]}}